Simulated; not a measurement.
{"formula": "Y6PdGe2", "space_group": "P-62m", "property": "plasma frequency and Fermi velocity", "method": {"name": "r²SCAN", "program": "The DFT code and BoltzTraP2 26.3.1", "known_error": "In our tests on 28 metals, its plasma frequencies missed the measured ones by 13% in the median and were mostly too high, most of all in the magnets Fe and FeSn, at 1.7 and 2.6 times the measured."}, "notes": ["BoltzTraP2 interpolated the bands from 228 irreducible k-points. The sums over the Fermi surface are at 300 K, without spin–orbit coupling. The plasma frequency is Drude's, unscreened. All electrons are taken to have one mean free path λ, which isn't calculated. Correlations that make electrons heavier are left out.", "These are the figures of the magnetic order that is given, and can change much with that order.", "The remaining notes are on the crystal's structure and ground state.", "r²SCAN can give a metal moments that are too large, or that the real one lacks, and can choose the wrong order."], "structure": {"cell": {"a": 8.007, "c": 4.192}, "sites": [["Y", "3f", 0.4074, 0, 0], ["Y", "3g", 0.7424, 0, 0.5], ["Pd", "1a", 0, 0, 0], ["Ge", "2d", "1/3", "2/3", 0.5]], "relaxed_in": "r²SCAN", "starting_structure": "a calculated one from the Open Quantum Materials Database"}, "values": {"plasma_frequency_eV": 1.78, "rms_fermi_velocity_1e5_m_per_s": 2.05, "resistivity_times_mean_free_path_1e-16_ohm_m2": 38.2, "lowest_plasma_frequency_eV": 1.16, "highest_plasma_frequency_eV": 2.6, "resistivity_times_mean_free_path_along_best_axis_1e-16_ohm_m2": 20.3, "resistivity_times_mean_free_path_along_worst_axis_1e-16_ohm_m2": 68.5, "spin_polarisation_of_current_percent": 33}, "ground_state": {"method": "r²SCAN", "program": "dft", "energy_above_hull_meV_per_atom": 68, "magnetic_order": "ferromagnetic"}, "notes_on_the_results": {"notes": ["The plasma frequency is 1.16 eV in the ab plane and 2.60 along c, with a root mean square of 1.78.", "The resistivity times λ is 68.5 × 10⁻¹⁶ Ω m² in the ab plane and 20.3 along c, with a harmonic mean of 38.2.", "The mean plasma frequency is 1.45 eV for the majority spin and 1.03 eV for the minority spin, which add in squares. In these sums the two spins have 0.69 and 0.06 states per eV and atom, with root-mean-square velocities of 1.73 and 4.27 × 10⁵ m/s. With one relaxation time, the current's spin polarisation is 33%, in favour of the majority spin."]}, "run_times": {"this_property": ["r²SCAN single point with band energies, 5 runs (9 atoms, 432 k-points, spin-polarised): from 20 s (bands at 42 k-points) to 44 s (bands at 320 k-points) on 16 vCPUs (AMD EPYC), summing to 2.7 min.", "BoltzTraP2, band interpolation and Boltzmann transport, 3 runs (9 atoms): from 4 s (12 bands, 42 irreducible k-points) to 5 s (13 bands, 228 irreducible k-points) on 4 vCPUs (AMD EPYC), summing to 14 s.", "Together these used 45 vCPU-minutes."]}}